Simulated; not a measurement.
{"material": "amorphous Al₈₀Sc₁₂La₈ oxide", "nominal_atomic_percent": {"Al": 32.0, "La": 3.2, "O": 60.0, "Sc": 4.8}, "how_its_cells_were_made": "The learned potential PET-MAD-S 1.6 cooled 6 melts of about 100 atoms (starting temperature 3000 to 3300 K) at 67 to 73 K/ps, with its pressure corrected to DFT's, to 45% of their starting temperature, and then to 300 K in a few ps. VASP, in r²SCAN+rVV10 without spin, then relaxed each glass's atoms and volume at 0 K. Springs kept the hot anions from pairing. So fast a quench leaves more disorder than a real glass has, and the composition may really crystallise or unmix.", "cell": "Number 6 of 6. One cell's values scatter about the glass's.", "atoms_in_the_cell": {"Al": 32, "La": 3, "O": 60, "Sc": 5}, "structure": {"method": "A learned potential's quench, last relaxed in r²SCAN+rVV10 by our DFT code.", "cubic_cell_side_angstrom": 10.619, "positions_angstrom": {"Al": [[6.54, 2.84, 6.09], [7.53, 7.08, 10.41], [1.39, 1.82, 8.48], [3.53, 2.25, 1.08], [1.69, 4.97, 0.06], [2.84, 6.18, 7.87], [4.22, 3.96, 3.68], [3.53, 9.22, 8.54], [8.58, 9.13, 6.28], [6.0, 8.23, 4.88], [2.9, 7.84, 5.7], [6.35, 5.31, 4.39], [10.01, 3.4, 10.05], [9.62, 8.47, 0.77], [8.27, 4.98, 8.01], [7.93, 6.94, 2.57], [10.0, 7.52, 8.45], [3.34, 2.15, 6.06], [1.95, 4.98, 4.82], [8.5, 0.8, 0.44], [7.48, 2.27, 8.54], [8.9, 1.38, 5.49], [5.62, 0.35, 10.05], [1.63, 10.45, 6.43], [1.67, 7.77, 10.45], [5.55, 5.76, 9.34], [10.6, 10.1, 8.91], [4.66, 8.34, 0.49], [6.4, 4.54, 1.38], [3.0, 6.74, 2.56], [0.94, 1.55, 3.96], [6.76, 9.59, 2.14]], "La": [[0.09, 8.56, 3.93], [9.71, 3.77, 2.63], [3.47, 10.02, 3.15]], "O": [[10.2, 2.29, 4.74], [7.21, 6.06, 8.87], [9.72, 2.05, 0.54], [9.56, 7.45, 2.29], [2.39, 7.72, 3.9], [5.56, 3.84, 4.93], [9.09, 7.65, 5.46], [1.43, 8.85, 5.92], [0.45, 0.6, 7.46], [4.35, 8.95, 5.25], [4.22, 5.24, 8.36], [0.03, 4.59, 0.55], [5.54, 4.42, 10.47], [6.82, 9.25, 6.1], [3.22, 8.63, 10.15], [4.22, 7.91, 2.09], [2.92, 3.49, 5.02], [7.49, 2.09, 4.66], [5.17, 9.98, 8.67], [7.99, 1.62, 7.02], [3.46, 7.8, 7.52], [7.81, 4.41, 6.4], [9.57, 10.13, 10.48], [2.95, 5.2, 3.36], [9.66, 6.01, 7.6], [7.25, 1.06, 9.82], [4.99, 1.54, 5.92], [0.83, 8.48, 8.96], [5.47, 5.08, 2.8], [2.8, 0.69, 1.37], [2.14, 6.43, 1.05], [5.69, 10.51, 3.32], [8.02, 5.59, 3.81], [5.67, 7.27, 10.23], [1.24, 0.59, 9.74], [0.85, 10.59, 3.16], [1.76, 6.13, 9.28], [7.8, 0.41, 1.97], [6.91, 8.2, 3.33], [2.9, 2.45, 7.75], [0.24, 5.15, 4.48], [8.49, 3.6, 9.13], [3.12, 10.43, 7.35], [4.44, 2.56, 2.58], [7.73, 8.49, 0.96], [2.38, 6.08, 6.14], [0.57, 3.26, 8.84], [5.51, 9.85, 0.78], [9.29, 7.3, 10.05], [7.51, 5.91, 1.16], [5.72, 6.61, 5.29], [5.99, 2.96, 7.93], [4.65, 1.74, 10.37], [2.83, 3.59, 0.12], [0.78, 8.8, 1.02], [7.38, 3.18, 1.89], [9.3, 9.08, 7.89], [9.33, 10.33, 5.26], [1.04, 2.46, 2.47], [2.19, 1.01, 5.19]], "Sc": [[5.19, 10.34, 6.62], [4.3, 3.28, 9.09], [0.85, 0.61, 1.14], [6.47, 1.76, 3.03], [9.25, 5.71, 5.53]]}}, "density": {"method": "The volume that VASP's r²SCAN+rVV10 gave after the learned potential's quench.", "known_error": "It was 4% from the measured density (root mean square) in 45 oxide glasses and dense films.", "g_per_cm3": 3.42}, "thermal_conductivity": {"method": "Calculated by the harmonic theory of Allen and Feldman, in r²SCAN+rVV10 without spin, by our plane-wave PAW DFT code. That relaxed the cell's atoms again at its volume, to 0.003 eV/Å, and found its force constants by perturbation theory, at 500 eV and Γ. They were interpolated to 4×4×4 wavevectors, with the long-ranged forces of the Born charges. A mode's diffusivity sums its couplings to the others by the heat flux, and we gave that sum's delta function a Gaussian's standard deviation of 1.4 meV, which is four spacings of the lower half of the modes. The modes have Bose–Einstein statistics, and the structure is frozen at every temperature. Anharmonicity, the long free paths of sound waves, any electrons' heat and a film's interfaces are left out.", "known_error": "It usually reads low, and it failed its check on films. For about 55 bulk oxide glasses at room temperature, it gave a median 0.8 of the measured value, and 0.65 to 1.1 for eight in ten. About a quarter of those were measured as diffusivities, which we multiplied by our own heat capacities. For 19 oxide and nitride films the median was 0.8 too, but that range was 0.5 to 1.6, and it predicted the changes between one laboratory's films no better than assuming none. In–Zn and In–Ga–Zn oxides read 0.45 to 0.75, and no oxide of Hf or Zr could be checked. Other temperatures are nearly unchecked, and the cold values can be much lower still, as Si₃N₄'s was at 100 K.", "at_300_k_w_per_m_k": 1.17, "along_x_y_and_z_at_300_k_w_per_m_k": [1.16, 1.19, 1.16], "by_temperature_w_per_m_k": {"100 K": 0.471, "150 K": 0.728, "200 K": 0.923, "250 K": 1.07, "300 K": 1.17, "400 K": 1.31, "500 K": 1.39, "600 K": 1.44}}, "dielectric_response": {"method": "Perturbation theory in r²SCAN+rVV10 by our DFT code, on a shifted 2×2×2 mesh, with the ions' part from the harmonic modes at Γ. One soft mode can dominate that part in a cell.", "known_error": "These weren't themselves checked against measurements. In 356 oxide cells both constants were a median 2% above those of a method in VASP, whose static constant erred by about 25% against measured oxides. That one was 1.6 to 1.8 times too high for five of nine films with much La or Zr, and only 0.4 to 0.6 of the four highest measured constants, those of Nb₂O₅, SrTa₂O₆, LaLuO₃ and a bismuth borate.", "electronic_dielectric_constant": 3.01, "static_dielectric_constant": 9.26, "mean_born_charges_e": {"Al": 2.72, "La": 3.9, "O": -1.93, "Sc": 3.42}}, "run_times": ["r²SCAN+rVV10 relaxation, perturbation theory with a field and Allen–Feldman sums in our DFT code (100 atoms): 394 s on 16 vCPUs (AMD EPYC)."]}